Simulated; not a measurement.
{"formula": "Y5Rh2In4", "space_group": "Pbam", "property": "vacancy", "of": {"defect": "Rh vacancy", "charge": 0}, "method": {"name": "r²SCAN supercell, relaxed in a fixed cell", "program": "dft", "known_error": "In 25 pure metals the vacancy's energy was 0.3 eV from the measured one on average and up to 1.1 eV off; no alloy or metallic compound was checked, and of magnetic compounds only two oxides, whose O vacancies were 0.3 and 0.9 eV too high."}, "notes": ["It is in a supercell of 88 atoms that repeats every 10.8 Å.", "In the compound the chemical potential of Rh is at most its element's, and wherever it is lower, the vacancy costs less by as much."], "values": {"formation_energy_with_its_atom_put_in_its_element_eV": 1.69, "the_same_with_no_atom_moved_eV": 1.76, "element_as": "fcc Rh (space group Fm-3m)", "change_of_net_moment_muB": 0.0}, "structure": {"cell": {"a": 8.023, "b": 18.176, "c": 3.626}, "sites": [["Y", "2a", 0, 0, 0], ["Y", "4g", 0.1157, 0.4124, 0], ["Y", "4g", 0.245, 0.2211, 0], ["Rh", "4h", 0.0196, 0.3052, 0.5], ["In", "4h", 0.0713, 0.8494, 0.5], ["In", "4h", 0.2082, 0.5691, 0.5]], "relaxed_in": "r²SCAN", "starting_structure": "a calculated one from the Materials Cloud three-dimensional crystals database, as copied in the data set Massive Atomic Diversity"}, "ground_state": {"method": "r²SCAN", "program": "dft", "energy_above_hull_meV_per_atom": 0, "magnetic_order": "none"}, "notes_on_the_results": {"notes": ["Relaxing moves the nearest atoms: 6 Y by 0.01 Å outwards on average; 2 In by 0.03 Å outwards.", "A learned potential (PET-OMat) gave DFT its first guess, and found no other low minimum by pushing the atoms around this vacancy."]}, "run_times": {"this_property": ["The learned potential PET-OMat, relaxations of a supercell with a vacancy (87 atoms, 1 defect position): 30 s on 16 vCPUs (AMD EPYC).", "r²SCAN relaxation in a fixed cell, 2 runs (8 k-points): 64 s (87 atoms, 5 steps) and 65 s (88 atoms, 4 steps) on 16 vCPUs (Intel Xeon).", "r²SCAN single point, 5 runs: from 30 s (22 atoms, 288 k-points) to 4.7 min (87 atoms, 8 k-points, spin-polarised) on 16 vCPUs, summing to 13 min.", "r²SCAN single point (22 atoms, 32 k-points): 44 s on 4 vCPUs (Intel Xeon).", "Together these used 4.4 vCPU-hours.", "Its runs, timed or not, include those on the perfect crystal, but not any shared ones behind its element's energy."]}}